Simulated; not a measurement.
{"what": "The passage of one O atom through monolayer 1H-MoS₂ with no defect.", "series": ["Non-metal atoms through monolayer 1H-MoS₂ with no defect (the atom changes)", "O atoms through openings in monolayer 1H-MoS₂ (the opening changes)", "O atoms through sheets with no defect (the sheet changes)"], "method": "Plane-wave PAW DFT in VASP 6.6.1, with Gaussian smearing of 0.01 eV, and a correction of the energy for the cell's dipole. Structures, and every value that names no other method, are from r²SCAN+rVV10 on Γ alone, at its own lattice constant. Structures, paths and vibrations are on quicker settings (450 eV, coarser grids and softer datasets), and the values under energies are single points at 500 eV. At each minimum and top the next lower total moment was tried too. So was the next higher, if the free guest and the empty sheet have that much, if moments were opposed, or if the gap for turning a spin was under 1.2 eV. Where a low-lying state had two or more unpaired electrons on separate atoms, one start with those opposed was tried as well. The values of HSE06+D3(BJ), rev-vdW-DF2, RPBE+D3(0) are single points at those structures, from r²SCAN+rVV10's lowest spin state and any of another total within 0.4 eV, and not their own minima or saddles. D3 is added by the library dftd3, with no three-body term. Each value under energies includes the change that r²SCAN+rVV10 gave on a shifted 2×2 k-mesh. The periodic cell is neutral, with one guest, and the sheet free-standing, with no substrate or field. Spin is collinear, with no spin–orbit coupling. Energies are static, with no zero-point or thermal terms, except where they say so.", "search": "The learned potential PET-MAD-S 1.6 proposed the structures: it dropped the atom on up to ten spots of each face (or of one, where they're alike) and put it at 16 random places in the sheet, all within 2.4 Å of the cell's middle, and relaxed 2 ways through, of which 1 had its minima relaxed in DFT. The minima and tops given here were then relaxed in r²SCAN+rVV10, with every atom free and the cell fixed, by our own optimiser. A hop's images were roughly relaxed across it, each with a spring to its proposed place, and its saddle was then converged with no spring. A saddle's order was tested only in the guest's own vibrations. The atom was also dropped on any of the usual sites that those lacked in r²SCAN+rVV10 itself, and straight over the potential's best landing if that lay within the sheet and no other drop had reached it. The path is the lowest over all those hops, which may be joined through copies by symmetry. Hops that looked far lower than the highest weren't climbed. No path was tried on which the atom stays behind in place of one of the sheet's, or carries one away, so a lower route may exist.", "lab_check": "This kind missed its only measured barrier: r²SCAN+rVV10 gives 4.2 eV for H through flat graphene, four times the 1.0 eV that one lab infers for it (Sun et al., arXiv:1912.09220), perhaps of another process. H's binding to graphene is within 3% of a value inferred from its lifetime on graphite, and Si's bond in graphene's vacancy within 4% of its imaged length. Six of seven observed sites or moments are right. The exception is H on h-BN, which is seen on B in a thin film, and here rests unbonded. Nothing is checked for the chalcogenides, or for a barrier at a defect.", "known_errors": "The search can miss a lower path or minimum. Two random cases that were searched again, harder and from another seed, gave the same within 1 meV, which is too few to say how often. The cell's size is still untested for atoms. The other functionals are at the main one's lattice constant, so part of their spread is strain. In graphene and h-BN, RPBE gains about 0.8 eV for each Å by which the sheet's bonds lengthen in all, which can be most of a low barrier, and rev-vdW-DF2 a third of that. ", "definitions": "A minimum counts if the guest has pulled none of the sheet's atoms from its place, or else only where no other was found. A landing is the lowest such one that an atom dropped from that side relaxed into, which can lie within the sheet, or any lower one on the paths at over 2.1 Å from the middle on that side, if the way from there has the same top. A barrier is the path's top over that landing, so it leaves out the energy to get away again afterwards. The binding energy is the free atom's and the empty sheet's, less that of the deepest minimum that counts, which needn't lie on the path. A height is over the sheet's middle plane, as that lies about the atom.", "empty_sheet": {"cell": "Mo27S54", "lattice_constant_A": 3.176, "faces_are_alike": true, "widest_straight_channel_radius_to_the_nuclei_A": 1.83, "cell_moment_muB": 0, "gap_between_the_cells_levels_at_Γ_eV": {"r²SCAN+rVV10": 1.78, "HSE06+D3(BJ)": 2.17}}, "free_atom_moment_muB": {"r²SCAN+rVV10": 2.0, "HSE06+D3(BJ)": 2.0, "rev-vdW-DF2": 2.0, "RPBE+D3(0)": 2.0}, "energies": {"barrier_from_above_eV": {"r²SCAN+rVV10": 3.46, "HSE06+D3(BJ)": 3.85, "rev-vdW-DF2": 3.12, "RPBE+D3(0)": 3.63}, "binding_energy_eV": {"r²SCAN+rVV10": 3.38, "HSE06+D3(BJ)": 3.2, "rev-vdW-DF2": 3.62, "RPBE+D3(0)": 3.41}, "top_over_the_free_atom_eV": {"r²SCAN+rVV10": 0.08, "HSE06+D3(BJ)": 0.64, "rev-vdW-DF2": -0.51, "RPBE+D3(0)": 0.23}, "deepest_minimum_over_half_a_molecule_of_O₂_eV": {"r²SCAN+rVV10": -0.58, "HSE06+D3(BJ)": -0.53, "rev-vdW-DF2": -0.56, "RPBE+D3(0)": -0.52}, "top_over_half_a_molecule_of_O₂_eV": {"r²SCAN+rVV10": 2.88, "HSE06+D3(BJ)": 3.32, "rev-vdW-DF2": 2.56, "RPBE+D3(0)": 3.11}}, "agreement": {"barrier_from_above": "The 4 functionals span 0.73 eV (21% of r²SCAN+rVV10's value), and agree on the sign.", "binding_energy": "The 4 functionals span 0.42 eV (12% of r²SCAN+rVV10's value), and agree on the sign.", "top_over_the_free_atom": "The 4 functionals span 1.15 eV (1437% of r²SCAN+rVV10's value), and differ in sign."}, "the_guest's_vibrations_per_cm": {"about": "Harmonic, and negative where imaginary. The sheet is held still, so the top's lowest, which is taken as the one along the path, can be real. Those under about 100, or 200 for H, are within the noise.", "at_the_landing_from_above": [201, 206, 916], "at_the_top": [-249, 479, 726]}, "what_zero_point_energy_would_add_to_the_barrier_eV": -0.01, "rates": {"about": "Passages a second of an atom at the upper landing, by harmonic transition-state theory with no tunnelling: the prefactor times exp(−barrier/kT). The prefactor has only the guest's own vibrations and zero-point energy, with the sheet held still and soft or imaginary modes taken as at least 50 cm⁻¹, so it's rough, by a factor of ten or more. It leaves out getting away on the far side, and the atom's leaving, pairing or etching the sheet by easier ways.", "at_25_C": {"log10_of_the_prefactor_per_s": 12.6, "log10_of_the_rate_per_s": {"r²SCAN+rVV10": -45.9, "HSE06+D3(BJ)": -52.5, "rev-vdW-DF2": -40.2, "RPBE+D3(0)": -48.8}, "spread_in_decades": 12.3}, "at_400_C": {"log10_of_the_prefactor_per_s": 12.5, "log10_of_the_rate_per_s": {"r²SCAN+rVV10": -13.4, "HSE06+D3(BJ)": -16.3, "rev-vdW-DF2": -10.8, "RPBE+D3(0)": -14.6}, "spread_in_decades": 5.5}}, "landing_from_above": {"height_A": 2.93, "nearest_neighbours_A": {"S": [1.47]}, "moment_in_the_guest's_paw_sphere_muB": 0.0, "guest_bader_charge_e": -1.16, "largest_move_of_a_sheet_atom_A": 0.11, "cell_moment_muB": 0, "gap_between_the_cells_levels_at_Γ_eV": {"r²SCAN+rVV10": 1.79, "HSE06+D3(BJ)": 2.15}}, "top_of_the_path": {"height_A": 0.79, "nearest_neighbours_A": {"Mo": [1.94, 2.02, 2.4]}, "moment_in_the_guest's_paw_sphere_muB": 0.0, "guest_bader_charge_e": -0.96, "largest_move_of_a_sheet_atom_A": 0.74, "sheet_bonds_opened": ["Mo–S from 2.41 to 3.39 Å"], "cell_moment_muB": 0, "gap_between_the_cells_levels_at_Γ_eV": {"r²SCAN+rVV10": 0.88, "HSE06+D3(BJ)": 1.28}, "energy_of_deforming_the_sheet_alone_eV": 2.92}, "path": {"about": "From above to below, in r²SCAN+rVV10 on the quicker settings and the coarser mesh. Energies count from the landing from above, and the images' include the smearing's entropy. Images are only roughly relaxed, on springs, and can lie a few per cent over a saddle. Of two humps in a hop that mirror each other only one was climbed.", "steps": [{"minimum_eV": 0.0, "height_A": 2.93, "nearest_neighbours_A": {"S": [1.47]}}, {"hop": "not climbed, as it looked far lower than the highest"}, {"minimum_eV": 1.35, "height_A": 2.02, "nearest_neighbours_A": {"S": [1.56], "Mo": [2.15]}}, {"hop": "climbed", "top_eV": 3.54, "images_height_A": [2.02, 1.77, 1.47, 1.07, 0.79, 0.42, -0.0], "images_eV": [1.35, 1.78, 2.2, 2.85, 3.54, 2.08, 1.83], "images_cell_moment_muB": [0.0, 0.0, 0.0, 0.0, 0.0, 0.0, 0.0]}, {"minimum_eV": 1.83, "height_A": -0.0, "nearest_neighbours_A": {"Mo": [1.95, 1.95, 1.95]}}, {"hop": "a copy of another by symmetry", "top_eV": 3.54, "images_height_A": [0.0, -0.42, -0.79, -1.07, -1.47, -1.77, -2.02], "images_eV": [1.83, 2.08, 3.54, 2.85, 2.2, 1.78, 1.35], "images_cell_moment_muB": [0.0, 0.0, 0.0, 0.0, 0.0, 0.0, 0.0]}, {"minimum_eV": 1.35, "height_A": -2.02, "nearest_neighbours_A": {"S": [1.56], "Mo": [2.15]}}, {"hop": "not climbed, as it looked far lower than the highest"}, {"minimum_eV": 0.0, "height_A": -2.93, "nearest_neighbours_A": {"S": [1.47]}}]}, "structures": {"about": "Cartesian positions in Å, from r²SCAN+rVV10, of the guest and then of 24 of the sheet's atoms about its way.", "cell": [[14.29, 8.25, 0.0], [-14.29, 8.25, 0.0], [0.0, 0.0, 17.0]], "empty": ["Mo 4.76 -0.92 0.00", "Mo 3.17 1.83 0.00", "S 4.76 0.92 1.56", "S 4.76 0.92 -1.56", "Mo 0.00 1.83 0.00", "S 1.59 0.92 1.56", "S 1.59 0.92 -1.56", "S 0.00 3.67 1.56", "S 0.00 3.67 -1.56", "Mo 1.59 4.58 0.00", "S 3.18 3.67 1.56", "S 3.18 3.67 -1.56", "Mo 0.00 -3.67 0.00", "Mo -1.59 -0.92 0.00", "S 0.00 -1.83 1.56", "S 0.00 -1.83 -1.56", "Mo 1.59 -0.92 0.00", "S 3.18 -1.83 1.56", "S 3.18 -1.83 -1.56", "S -3.18 -1.83 1.56", "S -3.18 -1.83 -1.56", "Mo -3.18 1.83 0.00", "S -1.59 0.92 1.56", "S -1.59 0.92 -1.56"], "landing_from_above": ["O 1.59 0.92 2.91", "Mo 4.76 -0.92 0.00", "Mo 3.21 1.85 -0.03", "S 4.76 0.92 1.56", "S 4.78 0.91 -1.58", "Mo -0.03 1.85 -0.03", "S 1.59 0.92 1.45", "S 1.59 0.92 -1.56", "S 0.00 3.66 1.56", "S 0.00 3.69 -1.58", "Mo 1.59 4.58 0.00", "S 3.17 3.66 1.56", "S 3.18 3.69 -1.57", "Mo 0.00 -3.67 0.00", "Mo -1.59 -0.92 -0.01", "S 0.00 -1.83 1.56", "S -0.02 -1.85 -1.58", "Mo 1.59 -0.95 -0.03", "S 3.17 -1.83 1.56", "S 3.19 -1.85 -1.58", "S -3.17 -1.83 1.56", "S -3.18 -1.84 -1.56", "Mo -3.18 1.83 0.00", "S -1.58 0.92 1.56", "S -1.61 0.91 -1.58"], "top_of_the_path": ["O 0.34 0.33 0.86", "Mo 4.82 -0.95 0.03", "Mo 3.24 1.83 0.10", "S 4.87 0.89 1.59", "S 4.77 0.91 -1.51", "Mo -0.24 1.92 -0.09", "S 2.16 0.73 1.99", "S 1.62 0.91 -1.40", "S -0.06 3.66 1.52", "S -0.02 3.71 -1.65", "Mo 1.56 4.54 0.00", "S 3.18 3.69 1.59", "S 3.18 3.61 -1.53", "Mo 0.01 -3.70 0.06", "Mo -1.63 -0.83 0.15", "S 0.02 -1.99 1.71", "S 0.06 -1.75 -1.36", "Mo 1.78 -0.96 0.26", "S 3.36 -1.97 1.67", "S 3.18 -1.83 -1.48", "S -3.22 -1.81 1.63", "S -3.11 -1.80 -1.48", "Mo -3.32 1.89 -0.06", "S -1.87 1.09 1.60", "S -1.73 0.90 -1.59"]}, "run_times": ["r²SCAN+rVV10 relaxations of the perfect sheet's unit in VASP, at eight lattice constants (3 atoms): 1,317 s on 8 vCPUs (AMD EPYC).", "r²SCAN+rVV10 relaxation in VASP, with any trials of other spin states, 7 runs (81 to 82 atoms): 344 to 13,157 s each on 32 vCPUs (AMD EPYC).", "a search for resting places and paths, by the learned potential PET-MAD-S 1.6 (82 atoms): 1,031 s on 8 vCPUs (AMD EPYC).", "r²SCAN+rVV10 relaxation of one image across its path, in VASP, 5 runs (82 atoms): 1,094 to 4,094 s each on 16 vCPUs (AMD EPYC, Intel Xeon).", "r²SCAN+rVV10 search for a saddle in VASP, with the guest's vibrations and any trials of other spin states there (82 atoms): 2,186 s on 32 vCPUs (AMD EPYC).", "single points in VASP, with any trials of other spin states, by r²SCAN+rVV10, rev-vdW-DF2, RPBE+D3(0), 3 runs (81 to 82 atoms): 3,382 to 5,499 s each on 16 vCPUs (AMD EPYC).", "single points in VASP, with any trials of other spin states, by r²SCAN+rVV10, HSE06+D3(BJ), 3 runs (81 to 82 atoms): 1,816 to 4,454 s each on 32 vCPUs (AMD EPYC, Intel Xeon).", "single points in VASP, with any trials of other spin states, by r²SCAN+rVV10 (81 atoms): 670 s on 16 vCPUs (Intel Xeon).", "the guest's vibrations by finite differences, in r²SCAN+rVV10, in VASP (82 atoms): 1,167 s on 16 vCPUs (AMD EPYC).", "single points in VASP, with any trials of other spin states, by r²SCAN+rVV10, rev-vdW-DF2, RPBE+D3(0), 2 runs (1 to 2 atoms): 910 to 970 s each on 8 vCPUs (AMD EPYC, Intel Xeon).", "single points in VASP, with any trials of other spin states, by r²SCAN+rVV10, HSE06+D3(BJ), 2 runs (1 to 2 atoms): 461 to 599 s each on 8 vCPUs (AMD EPYC).", "single points in VASP, with any trials of other spin states, by r²SCAN+rVV10 (1 atoms): 135 s on 8 vCPUs (AMD EPYC).", "r²SCAN+rVV10 relaxation in VASP, with any trials of other spin states (2 atoms): 500 s on 8 vCPUs (AMD EPYC)."]}